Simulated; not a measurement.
{"formula": "Ra2PdAmO6", "space_group": "Fm-3m", "property": "magnetic ground state among collinear orders", "method": {"name": "r²SCAN", "program": "dft", "known_error": "On compounds of Ce, Yb and the actinides in our tests, it told rightly whether a magnet has a net moment or is an antiferromagnet in 29 of 41, and gave moments to 30 of 43 that have no magnetic order."}, "notes": ["The moments are spins alone, and a site's is that within a sphere whose radius is about 0.4 of its atom's shortest bond.", "The values with spin–orbit coupling rest on a further run, with no atom moved and the spins started along c. All the others leave it out.", "The polarisation is averaged over about 0.1 eV.", "Nearly all the compounds of Am and Ra from which the hull is built are copies of like elements' compounds, so a missing competing phase is likelier than usual.", "A partly filled 5f shell has several states in r²SCAN, and a calculation can end in one that is up to 0.1 eV per atom above the lowest, with another gap and another ranking of the magnetic orders. In our tests against measurement, r²SCAN bound trivalent americium too weakly, by about 0.8 eV for each Am atom, and tetravalent by 0.4. So it can make americium divalent where it really isn't.", "The moments on americium are the spins alone, without the orbital moment. In trivalent americium, the usual kind, the orbital moment cancels the spin, so americium may really have no moment.", "The fillings of the 5f orbitals in these states weren't compared, so some of the difference between them may not be a coupling of the spins.", "Without a U, r²SCAN can turn an insulating oxide or halide with moments into a metal.", "r²SCAN can give a metal moments that are too large, or that the real one lacks, and can choose the wrong order."], "caution": "Some of these results are doubtful; see the notes after them.", "structure": {"cell": {"a": 8.457}, "sites": [["Ra", "8c", 0.25, 0.25, 0.25], ["Pd", "4a", 0, 0, 0], ["Am", "4b", 0.5, 0.5, 0.5], ["O", "24e", 0.243, 0, 0]], "relaxed_in": "r²SCAN", "starting_structure": "a guess, made by putting other elements into another crystal's structure, with its cell estimated from like compounds, by learned potentials and a fit to DFT's volumes"}, "values": {"magnetic_order": "ferromagnetic", "kind_of_order_is_decided_in_this_method": true, "net_moment_μB_per_formula_unit": 5.0, "magnetisation_T": 0.39, "site_moments_μB": {"Pd": 0.17, "Am": 4.48, "O": -0.04}, "spin_polarisation_at_fermi_level_percent": 100, "whole_band_gap_of_the_insulating_spin_eV": 1.95, "with_spin_orbit": {"sizes_of_spin_moments_μB": {"Pd": 0.18, "Am": 4.24}, "net_spin_moment_μB_per_formula_unit": 4.82}, "without_it_on_the_same_k_points": {"sizes_of_spin_moments_μB": {"Pd": 0.17, "Am": 4.48}, "net_spin_moment_μB_per_formula_unit": 5.0}, "list_of_orders": [{"order": "parallel spins", "energy_meV_per_magnetic_atom": 0}, {"order": "spins opposed in 2/3 of the Am–Am pairs at 5.98 Å", "energy_meV_per_magnetic_atom": 24}, {"order": "spins opposed in 1/4 of the Am–Am pairs at 5.98 Å", "energy_meV_per_magnetic_atom": 37}, {"order": "spins opposed in half of the Am–Am pairs at 5.98 Å", "energy_meV_per_magnetic_atom": 183}]}, "ground_state": {"method": "r²SCAN", "program": "dft", "energy_above_hull_meV_per_atom": 19}, "notes_on_the_results": {"notes": ["By their coarse meshes of k-points, the list's energies can be several meV off.", "The pairs that O bridges at over 140° are Am–O–Pd at 4.23 Å (180°).", "This is the lowest state found from eight collinear starts. The list's distances and energies, per Am, are from rougher runs with fewer k-points, on the structure relaxed from parallel spins. With the two compared states relaxed and with the full k-points, the best other state of short period lies 29 meV per Am higher. An order that turns over less often, as with two layers up and two down, or unevenly, as with one spin in four, lies closer to parallel spins, at +23 meV per Am with the full k-points, but isn't counted as the best other state.", "It is a half-metal, with its gap in the minority spin. r²SCAN puts the filled 5f levels of americium too high and the empty ones too low, which can close a gap, and then makes its magnetic order and spin polarisation unreliable."]}}